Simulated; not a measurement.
{"formula": "Y6MgCu2", "space_group": "Immm", "property": "plasma frequency and Fermi velocity", "method": {"name": "r²SCAN", "program": "The DFT code and BoltzTraP2 26.3.1", "known_error": "In our tests on 28 metals, its plasma frequencies missed the measured ones by 13% in the median and were mostly too high, most of all in the magnets Fe and FeSn, at 1.7 and 2.6 times the measured."}, "notes": ["BoltzTraP2 interpolated the bands from 512 irreducible k-points. The sums over the Fermi surface are at 300 K, without spin–orbit coupling. The plasma frequency is Drude's, unscreened. All electrons are taken to have one mean free path λ, which isn't calculated. Correlations that make electrons heavier are left out.", "These are the figures of the magnetic order that is given, and can change much with that order."], "caution": "The crystal's structure or ground state is in some doubt; see the notes after the results.", "structure": {"cell": {"a": 9.522, "b": 9.875, "c": 10.33}, "sites": [["Y", "8l", 0, 0.1989, 0.2353], ["Y", "8m", 0.3048, 0, 0.3212], ["Y", "8n", 0.2886, 0.1836, 0], ["Mg", "2a", 0, 0, 0], ["Mg", "2c", 0.5, 0.5, 0], ["Cu", "4g", 0, 0.3516, 0], ["Cu", "4j", 0.5, 0, 0.119]], "relaxed_in": "r²SCAN", "starting_structure": "a calculated one from the Alexandria database"}, "values": {"plasma_frequency_eV": 1.55, "rms_fermi_velocity_1e5_m_per_s": 1.71, "resistivity_times_mean_free_path_1e-16_ohm_m2": 37.6, "lowest_plasma_frequency_eV": 1.29, "highest_plasma_frequency_eV": 1.78, "resistivity_times_mean_free_path_along_best_axis_1e-16_ohm_m2": 28.8, "resistivity_times_mean_free_path_along_worst_axis_1e-16_ohm_m2": 54.4, "spin_polarisation_of_current_percent": 15}, "ground_state": {"method": "r²SCAN", "program": "dft", "energy_above_hull_meV_per_atom": 23, "magnetic_order": "ferromagnetic", "kind_of_order_is_decided_in_this_method": false}, "notes_on_the_results": {"notes": ["The plasma frequency is 1.78 eV along a, 1.55 along b and 1.29 along c, with a root mean square of 1.55.", "The resistivity times λ is 28.8 × 10⁻¹⁶ Ω m² along a, 37.5 along b and 54.4 along c, with a harmonic mean of 37.6.", "The mean plasma frequency is 1.17 eV for the majority spin and 1.01 eV for the minority spin, which add in squares. In these sums the two spins have 0.42 and 0.43 states per eV and atom, with root-mean-square velocities of 1.84 and 1.57 × 10⁵ m/s. With one relaxation time, the current's spin polarisation is 15%, in favour of the majority spin.", "The remaining notes are on the crystal's structure and ground state.", "The magnetic order is undecided, since the lowest states are too close to rank with confidence. DFT often gives a metal weak moments that the real one lacks, so this one's may not be real."]}, "run_times": {"this_property": ["r²SCAN single point with band energies, 8 runs (18 atoms, 192 k-points, spin-polarised): from 44 s (bands at 38 k-points) to 3.5 min (bands at 256 k-points) on 16 vCPUs, summing to 16 min.", "BoltzTraP2, band interpolation and Boltzmann transport, 4 runs (18 atoms): from 5 s (25 bands, 216 irreducible k-points) to 9 s (26 bands, 512 irreducible k-points) on 4 vCPUs (AMD EPYC), summing to 26 s.", "Together these used 4.3 vCPU-hours."]}}